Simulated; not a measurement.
{"formula": "BaGeV2O8", "space_group": "P-3", "property": "electric field gradients and quadrupole couplings", "method": {"name": "r²SCAN", "program": "dft", "known_error": "In our tests on 74 crystals, 83 quadrupole couplings of various elements lay typically 10% from the measured ones, and within 25% four times in five, though small ones can be far off."}, "notes": ["The gradients are for atoms at rest. Vzz is the tensor's principal value of largest size. A coupling is the size of eQVzz/h, for the isotope's tabulated quadrupole moment Q (Stone, IAEA, INDC(NDS)-0833, 2021). A site's number counts its element's sites in the structure's order.", "The remaining notes are on the crystal's structure and ground state.", "In our tests on thirteen oxides of pentavalent V, the gap in r²SCAN was from 13% narrower than the measured one to 30% wider, and more often wider."], "values": {"sites": {"Ba": {"Vzz_1e21_V_per_m2": -7.72, "asymmetry": 0.0, "isotope": "137Ba", "quadrupole_coupling_size_MHz": 44.1, "highest_NQR_line_MHz": 22.0}, "Ge": {"Vzz_1e21_V_per_m2": -0.99, "asymmetry": 0.0, "isotope": "73Ge", "quadrupole_coupling_size_MHz": 4.67, "highest_NQR_line_MHz": 0.778}, "V": {"Vzz_1e21_V_per_m2": 1.08, "asymmetry": 0.0, "Vzz_axis": "along c (towards a neighbouring O)", "isotope": "51V", "quadrupole_coupling_size_MHz": 1.35, "highest_NQR_line_MHz": 0.29}, "O1": {"Vzz_1e21_V_per_m2": 1.02, "asymmetry": 0.0, "isotope": "17O", "quadrupole_coupling_size_MHz": 0.63, "highest_NQR_line_MHz": 0.189}, "O2": {"Vzz_1e21_V_per_m2": 6.75, "asymmetry": 0.2, "isotope": "17O", "quadrupole_coupling_size_MHz": 4.18, "highest_NQR_line_MHz": 1.24}}}, "structure": {"cell": {"a": 5.218, "c": 7.249}, "sites": [["Ba", "1a", 0, 0, 0], ["Ge", "1b", 0, 0, 0.5], ["V", "2d", "1/3", "2/3", 0.2788], ["O", "2d", "1/3", "2/3", 0.0511], ["O", "6g", 0.0682, 0.3138, 0.3438]], "relaxed_in": "r²SCAN", "starting_structure": "a calculated one from the Alexandria database"}, "ground_state": {"method": "r²SCAN", "program": "dft", "energy_above_hull_meV_per_atom": 0, "magnetic_order": "none"}, "notes_on_the_results": {"notes": ["By Löwdin's projections, V's d orbitals hold 3.26 electrons, and dxy + dx²−y² − (dxz + dyz)/2 − dz² is −0.11, with z along the axis of Vzz. These counts move charge from anions to cations, so they compare only between sites with like neighbours, and to about 0.03 electron. A positive imbalance makes Vzz more positive, but uneven p orbitals, which aren't counted, often outweigh it."]}, "run_times": {"this_property": ["r²SCAN single point with electric field gradients (12 atoms, 245 k-points): 10 s on 4 vCPUs (AMD EPYC).", "r²SCAN single point (12 atoms, 245 k-points): 17 s on 4 vCPUs (AMD EPYC).", "Together these used 1.8 vCPU-minutes."]}}